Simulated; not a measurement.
{"formula": "SrCuAu", "space_group": "P-6m2", "property": "electric field gradients and quadrupole couplings", "method": {"name": "r²SCAN", "program": "dft", "known_error": "These runs use's own PAW data, which differ from the ground state's."}, "notes": ["The gradients are for atoms at rest. Vzz is the tensor's principal value of largest size. A coupling is the size of eQVzz/h, for the isotope's tabulated quadrupole moment Q (Stone, IAEA, INDC(NDS)-0833, 2021).", "Spin–orbit coupling is left out, which can move the gradients at and beside Au. In our tests it moved some heavy elements' by next to nothing, and Bi's in Bi₂Se₃ by over half."], "caution": "Some of these results are doubtful; see the notes after them.", "structure": {"cell": {"a": 4.451, "c": 4.153}, "sites": [["Sr", "1a", 0, 0, 0], ["Cu", "1d", "1/3", "2/3", 0.5], ["Au", "1f", "2/3", "1/3", 0.5]], "relaxed_in": "r²SCAN", "starting_structure": "a calculated one from the Alexandria database"}, "values": {"sites": {"Sr": {"Vzz_1e21_V_per_m2": -2.58, "asymmetry": 0.0, "isotope": "87Sr", "quadrupole_coupling_size_MHz": 19.0, "highest_NQR_line_MHz": 3.17}, "Cu": {"Vzz_1e21_V_per_m2": 5.32, "asymmetry": 0.0, "isotope": "63Cu", "quadrupole_coupling_size_MHz": 28.3, "highest_NQR_line_MHz": 14.1}, "Au": {"Vzz_1e21_V_per_m2": 24.7, "asymmetry": 0.0, "Vzz_axis": "along c", "isotope": "197Au", "quadrupole_coupling_size_MHz": 326, "highest_NQR_line_MHz": 163}}}, "ground_state": {"method": "r²SCAN", "program": "dft", "energy_above_hull_meV_per_atom": 63, "magnetic_order": "none"}, "notes_on_the_results": {"notes": ["By Löwdin's projections in the DFT code, Au's d orbitals hold 9.72 electrons, and dxy + dx²−y² − (dxz + dyz)/2 − dz² is −0.02, with z along the axis of Vzz. These counts move charge from anions to cations, so they compare only between sites with like neighbours, and to about 0.03 electron. A positive imbalance makes Vzz more positive, but uneven p orbitals, which aren't counted, often outweigh it.", "The gradient at Au is less sure than the known error says. Those of linear gold(I) were 11 to 38% too small, and those of square-planar gold(III) up to 1.9 mm/s off, most of all where the measured one is near zero.", "At Sr and Cu, a coarser mesh of k-points may change the gradient by up to a quarter, or by 0.04 × 10²¹ V/m² where it is small."]}, "run_times": {"this_property": ["r²SCAN single point with electric field gradients (3 atoms, 16,875 k-points): 98 s on 4 vCPUs (Intel Xeon).", "r²SCAN single point with electric field gradients on a coarser k-mesh as a check (3 atoms, 6,480 k-points): 21 s on 4 vCPUs (Intel Xeon).", "r²SCAN single point (3 atoms, 3,600 k-points): 20 s on 4 vCPUs (AMD EPYC).", "Together these used 9.3 vCPU-minutes."]}}